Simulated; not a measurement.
{"formula": "Sr2CuO2Br", "space_group": "R-3m", "property": "point defect", "of": {"defect": "O on Br's site"}, "method": {"name": "HSE06 supercell at one k-point, with the atoms held where r²SCAN left them after a search in PBEsol, and corrected for its size", "program": "VASP 6.6.1, with our DFT code for the band gap and the permittivities, and pydefect 0.10.1 for the correction", "known_error": "This sort of defect wasn't checked systematically, but donors' levels deeper than 0.1 eV were 0.3 eV from measured ones on average, and anion vacancies' 0.5 eV; it binds localised holes less deeply than our study in r²SCAN, by up to 2 eV in the widest gaps."}, "notes": ["Charges from +1 to −1 were calculated, in a supercell of 48 atoms whose images lie 10.7 Å apart. There, at one mean-value k-point, away from Γ, VASP relaxed eight defect structures with PBEsol, and then, with r²SCAN, the best at each charge that the defect held. A relaxation stops, often at its first step in the second functional, once it is predicted to gain under 4 meV more in the first or 8 meV in the second, and that gain is counted. One that runs out of steps may have up to 50 meV left. The size correction (after Kumagai and Oba) uses a static permittivity of 7.4.", "Only the nearest neighbours are listed, so longer bonds may be left out.", "The remaining notes are on the crystal's structure and ground state.", "r²SCAN puts Cu's and Ag's filled d levels too high, so such a compound's gap is typically 0.8 to 1.5 eV too narrow, and can close."], "caution": "Some of these results are doubtful; see the notes after them.", "values": {"host_band_gap_eV": 4.18, "stable_charges": [0, -1], "further_charges_may_be_stable": true, "transition_levels": [{"charges": "0/-1", "above_valence_band_eV": 0.91, "below_conduction_band_eV": 3.27}]}, "structure": {"cell": {"a": 4.043, "c": 28.322}, "sites": [["Sr", "6c", 0, 0, 0.2475], ["Cu", "3a", 0, 0, 0], ["O", "6c", 0, 0, 0.0633], ["Br", "3b", 0, 0, 0.5]], "relaxed_in": "r²SCAN", "starting_structure": "a measured one from the Crystallography Open Database"}, "ground_state": {"method": "r²SCAN", "program": "our DFT code", "energy_above_hull_meV_per_atom": 0, "magnetic_order": "none"}, "notes_on_the_results": {"notes": ["VASP then ran HSE06 on two of the defect's structures and on the perfect cell, with the atoms held. Those are the states that were stable in r²SCAN or might become so, and the hybrid hasn't tested any other charge. The valence-band top is the perfect cell's highest level, moved by r²SCAN's step from its k-point to the true top, and the gap of 4.2 eV is HSE06's by our DFT code.", "As the Fermi level rises through the gap, the defect's charge goes from 0 to −1. (0/−1) lies 0.91 eV above the valence-band top and 3.27 eV below the conduction-band bottom. No positive state was found to be stable in the gap (but no starting structure put a second hole into the first one's distortion).", "Counting from the valence-band top, the study from r²SCAN's energies, in the same gap, has (0/−1) at 1.18 eV. That study's energy at a charge of 0 isn't plain r²SCAN's, whose self-interaction tends to spread a carrier. The trapped hole's energy is taken from its orbital, as calculated in the same structure without that carrier.", "At a charge of −1, it has 5 Sr at 2.56 to 3.40 Å and 5 O at 3.36 to 3.77 Å, where Br had 6 Sr at 3.27 Å and 6 O at 3.74 Å (of which 1 Sr is now 3.47 Å away and 1 O is now 4.17 Å away), and lies 0.4 Å off the site. At a charge of 0, with one unpaired electron and 81% of the atoms' spin on one Cu and one O, it has 4 Sr at 2.52 to 2.83 Å and 5 O at 3.36 to 3.88 Å, where Br had 6 Sr at 3.27 Å and 6 O at 3.74 Å (of which 2 Sr are now 3.48 to 3.62 Å away and 1 O is now 4.17 Å away), and lies 0.4 Å off the site, and one Sr atom has moved 0.8 Å towards the defect's site.", "With self-interaction taken out, the study in r²SCAN traps a hole 1.18 eV from the valence-band top, at a charge of 0. Methods can differ by half an eV or more on such a carrier, even on one structure.", "HSE06 often makes so wide a gap too narrow, by a few tenths of an eV or, in the widest, by over 2 eV, so levels may lie further from one edge or both than is given, and one just inside the true gap may be missed."]}, "run_times": {"this_property": ["Our DFT code, r²SCAN single point (6 atoms, 100 k-points): 4 s on 4 vCPUs (AMD EPYC).", "Our DFT code, HSE06 single point with band energies (6 atoms, 100 k-points, bands at 1 k-point): 21 s on 16 vCPUs (AMD EPYC).", "Our DFT code, r²SCAN single point with band energies (6 atoms, 144 k-points, bands at 4 k-points): 4 s on 4 vCPUs (AMD EPYC).", "Our DFT code, r²SCAN DFPT Γ-point phonons, permittivity and Born charges with their ground state (6 atoms, 121 k-points, further k-points of its own for the field's response): 15 s on 16 vCPUs (AMD EPYC).", "pydefect, finite-size charge corrections, 21 runs: 2 to 4 s each on 4 vCPUs (AMD EPYC), summing to 57 s.", "Its runs, timed or not, include those on the perfect crystal, and the semilocal search for the defect's structures."]}}